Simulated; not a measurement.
{"material": "amorphous SiO₂/largely crystalline HfO₂ with an oxide layer of 50% La and 50% Li", "family": "dipole layers between amorphous silica and largely crystalline hafnia", "design": {"dopant": "La", "codopant": "Li", "share": 50}, "added_cations_1e14_per_cm2": {"La": 3.63, "Li": 3.63}, "method": "Learned potentials made this structure. NEP89 quenched the two films, and PET-MAD relaxed them, and then, with every mass set to 25 u, melted the middle of the stack at 5000 K, held it at 3200 K for 4.5 ps, cooled it to 1400 K in 9 ps and then to 100 K, and relaxed it. r²SCAN at 500 eV (PAW, Γ point, dipole correction) then relaxed it for up to 12 steps, towards 0.12 eV/Å. Atoms tagged 0 stayed where the potentials put them, and those tagged 2 moved as one body. The undoped stacks' and crystalline oxides' values were calculated beforehand in the DFT code, with the same PAW files. A threshold shift is the vacuum step of a blank, which is the same stack with a layer of HfO₂, less this stack's.", "check_against_measurements": "This method missed its check: for six elements, differences between mean shifts were 0.32 V off, where 0.25 was allowed and predicting no change gives 0.44. That supports a large change's direction, and not its size. The other quantities are unchecked. No measured shift was compared for Li.", "limits": "There is no silicon channel, gate metal or fixed charge, and the layer was put at the interface by hand. The potentials have no explicit long-range electrostatics. PET-MAD's energies favour large dipoles more than r²SCAN's do, so it probably exaggerates differences between layers. The slab's free faces can set its gap. The melt's height is fixed by an assumed volume for each oxide, which the added thickness mostly repeats.", "note": "This is one small glass. Its step scatters from glass to glass by 0.6 to 1.2 V, depending on the layer, so only the mean of many is a prediction. A state's shares are as the DFT code divides it among the atoms, and another division would give other shares.", "zero_of_the_shifts": "The blank only adds HfO₂ to HfO₂, which should shift nothing, yet its vacuum step lies 0.26 ± 0.05 V from that of the stack with no layer, for an unknown cause. So the zero of these shifts is unsure by about that much, and those from the blank were mostly more negative than the measured ones.", "threshold_shift_of_all_cells_V": {"mean": -0.989, "standard_error": 0.079, "cells": 128, "mean_from_the_stack_with_no_layer": -0.724}, "r2SCAN": {"vacuum_step_hafnia_less_silica_eV": -0.341, "slab_gap_eV": 4.341, "highest_filled_state_shares": {"Si": 0.01, "O": 0.94, "Hf": 0.01, "Li": 0.02, "La": 0.02}, "lowest_empty_state_shares": {"Si": 0.21, "O": 0.69, "Hf": 0.02, "Li": 0.03, "La": 0.06}, "threshold_shift_V": -1.438, "largest_force_left_eV_per_angstrom": 0.961, "dopants": {"La": {"effective_coordination_number": 4.3, "oxygen_bond_angstrom": 2.35, "share_of_its_oxygens_on_Si": 0.47, "share_of_its_oxygens_on_Hf": 0.6}, "Li": {"effective_coordination_number": 3.64, "oxygen_bond_angstrom": 2.038, "share_of_its_oxygens_on_Si": 0.62, "share_of_its_oxygens_on_Hf": 0.5}}, "Si_O_Si_bridges": 44, "oxygens_on_one_Si": 8, "O_O_bonds": 0}, "structure_from_the_learned_potentials": {"cell_angstrom": [10.5, 10.5, 28.0], "elements": "Si O O Si O O O O O O O O O O Si O O O O Si O Si O Si O O O Si O O Si O Si Si O O O O O Si O O Si Si Si Si Si O O O O O O Si Si O O O Si Si Si Si O O O O O O Si Si O O O O O Hf O O Hf Hf O O O Hf Hf O Hf O Hf O O Hf O O O O O O O O O O Hf Hf O Hf O Hf Hf Hf O O Hf O O O O O O O O Hf O O O O O O Hf O O Hf O Hf Hf O Hf O Hf Hf Hf O O O O Li Li O O La La O O O O Li Li La La O", "tags": "0110000011001011011111110101001001100110111010111110011011000011000001101222211212122212221112222212212111211111211122111211212112221111222121221111111111111111", "positions_angstrom": [[5.218, 5.362, 7.806], [1.35, 5.961, 11.178], [8.239, 3.745, 9.193], [4.324, 3.213, 5.917], [1.137, 1.319, 5.733], [6.629, 0.207, 5.935], [0.399, 10.289, 7.887], [4.559, 6.758, 7.247], [2.841, 4.381, 9.636], [3.78, 6.797, 10.674], [2.836, 3.386, 5.275], [2.194, 7.564, 6.463], [0.914, 8.026, 9.583], [7.838, 1.337, 8.053], [1.661, 3.352, 9.145], [9.48, 6.148, 9.898], [4.456, 1.588, 6.046], [9.249, 9.336, 9.81], [4.641, 4.395, 14.4], [0.375, 1.576, 11.187], [5.592, 5.645, 9.353], [4.608, 9.577, 9.172], [3.914, 10.349, 10.412], [6.482, 1.349, 11.968], [0.028, 6.51, 5.315], [0.481, 10.466, 11.456], [10.154, 7.907, 7.468], [0.223, 6.954, 10.604], [5.563, 3.87, 5.041], [4.366, 4.037, 7.34], [0.356, 3.338, 13.957], [4.326, 9.26, 6.094], [7.028, 4.199, 5.743], [9.419, 4.838, 8.919], [10.24, 7.912, 11.834], [3.38, 8.829, 8.459], [7.637, 2.713, 5.951], [5.625, 8.41, 9.656], [5.941, 10.251, 12.165], [1.472, 2.885, 6.012], [2.949, 6.345, 13.986], [8.582, 9.822, 12.47], [5.431, 6.93, 10.416], [0.607, 7.782, 6.145], [2.869, 5.497, 10.873], [0.201, 0.11, 6.266], [9.688, 9.425, 11.422], [4.83, 1.798, 11.946], [0.315, 2.247, 12.658], [7.272, 1.897, 13.208], [6.326, 6.885, 11.7], [1.792, 2.91, 7.603], [9.182, 0.542, 5.954], [3.247, 4.786, 13.724], [8.187, 2.121, 9.449], [9.522, 5.233, 7.364], [7.006, 1.719, 10.484], [1.676, 2.169, 10.312], [10.381, 8.952, 8.7], [7.81, 1.194, 6.451], [5.103, 0.162, 6.487], [3.623, 8.076, 7.034], [0.272, 4.084, 9.331], [9.579, 1.75, 10.212], [5.194, 0.178, 8.095], [0.514, 9.245, 5.43], [6.644, 5.122, 7.038], [0.252, 3.848, 5.538], [9.777, 5.136, 5.777], [4.344, 0.188, 11.912], [3.421, 4.548, 12.059], [8.309, 4.967, 5.055], [3.898, 1.748, 18.824], [5.416, 8.48, 21.134], [5.417, 5.761, 20.95], [1.919, 7.016, 22.532], [1.918, 5.762, 20.95], [8.943, 4.812, 17.195], [8.882, 6.179, 18.735], [5.414, 1.76, 22.523], [7.203, 9.831, 19.348], [3.664, 0.467, 22.888], [3.634, 9.725, 19.273], [7.165, 9.598, 21.42], [0.166, 4.353, 21.437], [1.913, 3.235, 21.141], [3.586, 8.47, 17.404], [7.162, 2.907, 22.957], [8.913, 1.76, 22.526], [8.916, 3.238, 21.145], [9.25, 2.42, 18.194], [3.547, 3.271, 17.513], [7.413, 2.784, 15.729], [7.165, 8.162, 22.954], [1.909, 0.512, 20.937], [8.92, 5.766, 20.956], [8.912, 0.513, 20.937], [1.918, 8.482, 21.133], [0.138, 7.237, 18.926], [0.164, 2.907, 22.959], [5.414, 0.509, 20.936], [5.408, 4.225, 17.421], [3.666, 4.35, 21.43], [2.072, 0.597, 18.878], [0.211, 4.637, 19.193], [5.326, 5.866, 18.746], [3.667, 8.164, 22.952], [1.855, 6.041, 18.754], [7.382, 3.41, 17.58], [0.153, 3.606, 17.342], [7.216, 4.632, 19.309], [3.589, 4.549, 19.281], [5.417, 7.014, 22.533], [6.908, 6.404, 15.203], [3.615, 7.07, 18.993], [5.326, 9.737, 17.244], [7.162, 0.466, 22.893], [3.669, 5.719, 22.905], [7.022, 7.036, 18.542], [9.199, 10.302, 17.053], [1.833, 7.426, 17.069], [3.667, 9.598, 21.416], [6.868, 1.654, 18.381], [3.683, 1.908, 16.058], [7.167, 5.719, 22.91], [1.968, 10.009, 17.242], [8.917, 8.485, 21.142], [0.158, 10.101, 19.204], [8.755, 0.567, 18.796], [5.416, 3.234, 21.138], [0.174, 5.719, 22.913], [1.912, 1.76, 22.524], [5.043, 7.035, 16.962], [5.443, 0.359, 18.869], [6.982, 7.852, 16.484], [8.946, 7.581, 17.063], [0.168, 9.6, 21.418], [0.161, 0.465, 22.893], [8.919, 7.017, 22.538], [0.146, 8.736, 17.242], [7.166, 4.352, 21.435], [1.972, 4.651, 17.176], [3.664, 2.908, 22.954], [0.171, 8.163, 22.952], [3.695, 8.924, 15.392], [4.897, 6.129, 15.266], [1.813, 1.317, 16.057], [0.225, 2.507, 15.399], [1.546, 2.214, 17.867], [8.869, 0.332, 14.749], [7.265, 4.385, 14.114], [0.208, 9.152, 15.209], [7.086, 9.46, 15.199], [3.386, 10.278, 13.085], [9.609, 4.31, 13.796], [7.003, 8.525, 12.414], [3.631, 2.933, 11.126], [5.0, 0.298, 15.101], [2.023, 8.386, 14.012], [1.887, 3.909, 14.001]]}, "structure_after_r2SCAN": {"cell_angstrom": [10.5, 10.5, 28.0], "elements": "Si O O Si O O O O O O O O O O Si O O O O Si O Si O Si O O O Si O O Si O Si Si O O O O O Si O O Si Si Si Si Si O O O O O O Si Si O O O Si Si Si Si O O O O O O Si Si O O O O O Hf O O Hf Hf O O O Hf Hf O Hf O Hf O O Hf O O O O O O O O O O Hf Hf O Hf O Hf Hf Hf O O Hf O O O O O O O O Hf O O O O O O Hf O O Hf O Hf Hf O Hf O Hf Hf Hf O O O O Li Li O O La La O O O O Li Li La La O", "tags": "0110000011001011011111110101001001100110111010111110011011000011000001101222211212122212221112222212212111211111211122111211212112221111222121221111111111111111", "positions_angstrom": [[5.218, 5.362, 7.806], [1.24, 5.975, 11.119], [8.174, 3.789, 9.171], [4.324, 3.213, 5.917], [1.137, 1.319, 5.733], [6.629, 0.207, 5.935], [0.399, 10.289, 7.887], [4.559, 6.758, 7.247], [2.777, 4.345, 9.718], [3.679, 6.842, 10.512], [2.836, 3.386, 5.275], [2.194, 7.564, 6.463], [0.874, 8.065, 9.637], [7.838, 1.337, 8.053], [1.611, 3.34, 9.155], [9.392, 6.182, 9.865], [4.456, 1.588, 6.046], [9.174, 9.346, 9.723], [3.806, 5.024, 14.847], [0.21, 1.616, 11.168], [5.595, 5.686, 9.346], [4.577, 9.609, 9.176], [3.752, 10.404, 10.302], [6.23, 1.575, 11.837], [0.028, 6.51, 5.315], [0.24, 10.515, 11.55], [10.154, 7.907, 7.468], [0.111, 6.986, 10.612], [5.563, 3.87, 5.041], [4.366, 4.037, 7.34], [-0.116, 3.774, 13.619], [4.326, 9.26, 6.094], [7.028, 4.199, 5.743], [9.378, 4.854, 8.915], [10.028, 7.956, 11.798], [3.38, 8.829, 8.459], [7.637, 2.713, 5.951], [5.601, 8.466, 9.717], [5.591, 10.533, 12.163], [1.472, 2.885, 6.012], [2.52, 6.919, 13.53], [8.266, 9.894, 12.3], [5.337, 6.964, 10.394], [0.607, 7.782, 6.145], [2.779, 5.568, 10.855], [0.201, 0.11, 6.266], [9.442, 9.457, 11.36], [4.633, 2.1, 11.598], [0.037, 2.44, 12.548], [6.92, 2.153, 13.118], [6.119, 6.836, 11.764], [1.792, 2.91, 7.603], [9.182, 0.542, 5.954], [2.717, 5.328, 13.686], [8.097, 2.17, 9.413], [9.522, 5.233, 7.364], [6.896, 1.773, 10.393], [1.554, 2.154, 10.333], [10.381, 8.952, 8.7], [7.81, 1.194, 6.451], [5.103, 0.162, 6.487], [3.623, 8.076, 7.034], [0.224, 4.084, 9.313], [9.482, 1.746, 10.128], [5.194, 0.178, 8.095], [0.514, 9.245, 5.43], [6.644, 5.122, 7.038], [0.252, 3.848, 5.538], [9.777, 5.136, 5.777], [4.058, 0.527, 11.728], [3.36, 4.788, 12.159], [8.309, 4.967, 5.055], [3.561, 2.404, 18.316], [5.049, 9.169, 20.74], [5.05, 6.45, 20.555], [1.552, 7.705, 22.137], [1.551, 6.451, 20.555], [8.587, 5.49, 16.808], [8.487, 6.833, 18.361], [5.047, 2.449, 22.129], [6.844, 10.528, 18.969], [3.297, 1.156, 22.493], [3.288, 10.403, 18.888], [6.798, 10.287, 21.026], [-0.201, 5.042, 21.043], [1.546, 3.924, 20.747], [3.232, 9.097, 17.084], [6.795, 3.596, 22.563], [8.546, 2.449, 22.131], [8.548, 3.928, 20.75], [8.836, 3.1, 17.889], [3.191, 3.977, 16.922], [6.92, 3.776, 15.294], [6.798, 8.851, 22.559], [1.542, 1.201, 20.542], [8.553, 6.456, 20.561], [8.545, 1.202, 20.542], [1.551, 9.171, 20.739], [-0.22, 7.875, 18.541], [-0.204, 3.596, 22.564], [5.047, 1.198, 20.541], [5.055, 4.815, 17.181], [3.298, 5.039, 21.036], [1.751, 1.288, 18.473], [-0.15, 5.282, 18.83], [4.945, 6.486, 18.389], [3.3, 8.853, 22.558], [1.512, 6.66, 18.368], [6.998, 4.072, 17.184], [-0.239, 4.254, 17.024], [6.882, 5.296, 18.924], [3.157, 5.228, 18.85], [5.049, 7.703, 22.138], [6.484, 7.273, 14.668], [3.236, 7.741, 18.652], [5.017, 10.284, 16.92], [6.795, 1.155, 22.498], [3.302, 6.408, 22.51], [6.634, 7.692, 18.205], [8.91, 10.953, 16.691], [1.489, 8.061, 16.679], [3.3, 10.288, 21.022], [6.5, 2.2, 17.711], [3.25, 2.408, 15.656], [6.8, 6.408, 22.516], [1.625, 10.637, 16.868], [8.55, 9.174, 20.748], [-0.197, 10.739, 18.825], [8.395, 1.22, 18.403], [5.049, 3.923, 20.744], [-0.193, 6.409, 22.519], [1.545, 2.449, 22.13], [4.671, 7.614, 16.634], [5.08, 1.043, 18.473], [6.565, 8.545, 16.188], [8.543, 8.258, 16.73], [-0.2, 10.29, 21.024], [-0.206, 1.154, 22.499], [8.552, 7.706, 22.144], [-0.212, 9.35, 16.969], [6.798, 5.042, 21.041], [1.54, 5.312, 16.746], [3.296, 3.597, 22.559], [-0.196, 8.852, 22.557], [3.459, 9.447, 15.044], [4.401, 6.958, 14.902], [1.414, 1.866, 15.711], [-0.321, 3.092, 15.093], [1.158, 2.852, 17.438], [8.638, 0.821, 14.421], [7.0, 5.243, 13.673], [-0.168, 9.692, 14.893], [6.762, 10.089, 14.868], [2.943, 10.97, 12.834], [9.209, 4.717, 13.151], [6.694, 8.776, 12.995], [3.066, 3.036, 11.507], [4.702, 0.921, 14.806], [1.666, 9.032, 13.778], [1.335, 4.481, 13.712]]}, "run_times": ["melt and quench of 2 cells with the learned potential PET-MAD, 64 runs (160 atoms): 3,018 to 5,734 s each on 4 vCPUs (AMD EPYC, Intel Xeon).", "r²SCAN relaxation, 128 runs (160 atoms): 147 to 932 s each on 16 vCPUs (AMD EPYC, Intel Xeon).", "HSE06 single point, 4 runs (160 atoms): 391 to 880 s each on 16 vCPUs (AMD EPYC, Intel Xeon)."]}